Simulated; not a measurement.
{"formula": "SrLa2Ta2N6", "space_group": "I4/mmm", "property": "electric field gradients and quadrupole couplings", "method": {"name": "r²SCAN", "program": "dft", "known_error": "In our tests on 74 crystals, 83 quadrupole couplings of various elements lay typically 10% from the measured ones, and within 25% four times in five, though small ones can be far off."}, "notes": ["The gradients are for atoms at rest. Vzz is the tensor's principal value of largest size. A coupling is the size of eQVzz/h, for the isotope's tabulated quadrupole moment Q (Stone, IAEA, INDC(NDS)-0833, 2021). A site's number counts its element's sites in the structure's order.", "Spin–orbit coupling is left out, which can move the gradients at and beside Ta. In our tests it moved some heavy elements' by next to nothing, and Bi's in Bi₂Se₃ by over half."], "caution": "The crystal's structure or ground state is in some doubt; see the notes after the results.", "structure": {"cell": {"a": 4.079, "c": 20.369}, "sites": [["Sr", "2a", 0, 0, 0], ["La", "4e", 0, 0, 0.1794], ["Ta", "4e", 0, 0, 0.3957], ["N", "4e", 0, 0, 0.3021], ["N", "8g", 0, 0.5, 0.0895]], "relaxed_in": "r²SCAN", "starting_structure": "a calculated one, made by putting other elements into a structure from the Materials Project or the Crystallography Open Database and relaxing it with the learned potential PET-OMat"}, "values": {"sites": {"Sr": {"Vzz_1e21_V_per_m2": -4.03, "asymmetry": 0.0, "isotope": "87Sr", "quadrupole_coupling_size_MHz": 29.7, "highest_NQR_line_MHz": 4.95}, "La": {"Vzz_1e21_V_per_m2": -14.8, "asymmetry": 0.0, "isotope": "139La", "quadrupole_coupling_size_MHz": 73.7, "highest_NQR_line_MHz": 15.8}, "Ta": {"Vzz_1e21_V_per_m2": 53.2, "asymmetry": 0.0, "isotope": "181Ta", "quadrupole_coupling_size_MHz": 4075, "highest_NQR_line_MHz": 873}, "N1": {"Vzz_1e21_V_per_m2": -2.48, "asymmetry": 0.0, "Vzz_axis": "along c (towards a neighbouring Ta)", "isotope": "14N", "quadrupole_coupling_size_MHz": 1.23, "highest_NQR_line_MHz": 0.919}, "N2": {"Vzz_1e21_V_per_m2": 2.49, "asymmetry": 0.27, "Vzz_axis": "along c", "isotope": "14N", "quadrupole_coupling_size_MHz": 1.23, "highest_NQR_line_MHz": 1.01}}}, "ground_state": {"method": "r²SCAN", "program": "dft", "energy_above_hull_meV_per_atom": 0, "magnetic_order": "none"}, "notes_on_the_results": {"notes": ["By Löwdin's projections, N1's p orbital along the axis of Vzz holds 1.38 electrons, and the two across it 1.37 each on average; N2's p orbital along the axis of Vzz holds 1.37 electrons, and the two across it 1.43 each on average. These counts move charge from anions to cations, so they compare only between sites with like neighbours, and to about 0.03 electron. In our tests an imbalance of under 0.2 electron followed the gradient poorly.", "The remaining notes are on the crystal's structure and ground state.", "In r²SCAN, a gap as narrow as this crystal's is often half the real one, or less."]}, "run_times": {"this_property": ["r²SCAN single point with electric field gradients (11 atoms, 243 k-points): 9 s on 4 vCPUs (AMD EPYC).", "r²SCAN single point (11 atoms, 243 k-points): 11 s on 4 vCPUs (AMD EPYC).", "Together these used 80 vCPU-seconds."]}}